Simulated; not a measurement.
{"formula": "NaCdSbS3", "space_group": "C2/c", "property": "effective masses", "method": {"name": "r²SCAN without spin–orbit coupling or phonons, as the bare bands' conductivity masses, averaged over each edge's carriers at 300 K", "program": "The DFT code and BoltzTraP2 26.3.1", "known_error": "In our tests against HSE06 with spin–orbit coupling, r²SCAN's mean masses were 8% off for the electrons of 12 semiconductors and 13% off for the holes of nine, which were mostly too light."}, "notes": ["A carrier's mass is the harmonic mean over directions.", "The distance to the next band is the least at one k-point, among the states within 0.1 eV of the edge.", "Coordinates of k are in the reciprocal axes of the conventional cell.", "The remaining notes are on the crystal's structure and ground state.", "The gap in r²SCAN is typically 20 to 30% too narrow, by our tests."], "structure": {"cell": {"a": 8.21, "b": 8.263, "c": 17.132, "beta": 103.1}, "sites": [["Na", "8f", 0.1621, 0.1498, 0.0792], ["Cd", "4e", 0, 0.3789, 0.25], ["Cd", "4e", 0, 0.8721, 0.25], ["Sb", "8f", 0.1791, 0.3761, 0.5949], ["S", "8f", 0.0492, 0.4354, 0.4009], ["S", "8f", 0.0974, 0.0743, 0.9032], ["S", "8f", 0.2493, 0.3317, 0.742]], "relaxed_in": "r²SCAN", "starting_structure": "a calculated one from the Materials Project"}, "values": {"electron_mass_mₑ": 0.5, "electron_masses_by_direction_mₑ": {"at 15° from c": 0.43, "at 15° from the normal to the bc plane": 0.53, "along b": 0.57}, "electron_density_of_states_mass_mₑ": 0.5, "effective_density_of_conduction_states_at_300_K_per_cm3": 8.9e+18, "conduction_bottom_at": "Γ", "distance_to_the_next_conduction_band_eV": 0.4, "hole_mass_mₑ": 1.5, "hole_masses_by_direction_mₑ": {"at 16° from the normal to the bc plane": 1.2, "along b": 1.6, "at 16° from c": 2.0}, "hole_density_of_states_mass_mₑ": 1.9, "effective_density_of_valence_states_at_300_K_per_cm3": 6.8e+19, "valence_top_at": "near k = (0, 0.9, 0)", "distance_to_the_next_valence_band_eV": 0.0}, "ground_state": {"method": "r²SCAN", "program": "dft", "energy_above_hull_meV_per_atom": 10, "magnetic_order": "none"}, "run_times": {"this_property": ["r²SCAN single point with band energies, 6 runs (24 atoms, 18 k-points): from 20 s (bands at 32 k-points) to 56 s (bands at 320 k-points) on 16 vCPUs (AMD EPYC), summing to 4.3 min.", "r²SCAN single point with band energies (24 atoms, 18 k-points, bands at 1 k-point): 16 s on 4 vCPUs (AMD EPYC).", "BoltzTraP2, band interpolation and Boltzmann transport (24 atoms, 10 bands, 524 irreducible k-points): 16 s on 4 vCPUs (AMD EPYC).", "Together these used 71 vCPU-minutes."]}}